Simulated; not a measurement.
{"material": "amorphous Si₅₆B₂₀La₁₄Y₁₀ oxide", "family": "silicate glasses and oxynitrides", "design": {"base": "Si", "second": "Y", "second_percent": 10, "third": "B", "third_percent": 20, "fourth": "La", "fourth_percent": 14, "nitrogen": 0}, "nominal_atomic_percent": {"B": 7.19, "La": 5.04, "O": 64.03, "Si": 20.14, "Y": 3.6}, "method": "One cell of this glass, which learned potentials quenched from the melt and DFT then relaxed. One cell's values scatter about the glass's. Springs kept the hot anions from pairing. So fast a quench leaves more disorder than a real glass has, and the composition may really crystallise or unmix. VASP then calculated the cells in r²SCAN+rVV10 at one k-point, without spin. A cell counts as relaxed if no force is over 0.15 eV/Å. A learned potential proposes how the ions follow a strain or a field, and directions in which it slides are pinned. That can leave one cell's modulus a fifth too high. The moduli are Voigt's averages, an upper bound. Neighbours are counted within 1.32 times the cation's usual distance to its three nearest anions, and their means are over the cations. The mean bond length averages each kind of bond's median. The formation energy is from the elements' crystals and molecules, whose runs had their own cutoff and k-meshes, with no correction. The electrons' responses are plain r²SCAN's. The spectrum is of independent electrons on a finer mesh, with the empty bands raised by HSE06's shift. Tauc's line is fitted where α is 30,000 to 200,000 per cm, and no gap is given where it ends well below the cells' lowest transitions. The index is at 633 nm, from ε∞ in a finite field, with that spectrum's dispersion.", "check_against_measurements": {"summary": "Against measurements on dense films and bulk glasses of oxides and oxynitrides, this method's mean error, and its root-mean-square error in a change, were: density 1% low and 5% (45 cases); Young's modulus 18% low and 21% (29 cases); index 1% high and 3% (34 cases); dielectric constant κ 3% low and 37% (76 cases); Tauc gap 13% low and 23% (31 cases, and 1 with no value). Over amorphous materials of all sorts, they were 1% high and 2% for 50 bond lengths, and 1% high and 13% for 53 coordination numbers. No formation energy or thermal conductivity was compared.", "properties": {"density": {"bar": "met", "least_change_taken_as_resolved": "12%"}, "Young's modulus": {"bar": "missed, with an error in a change of 21% (23% among films), against a bar of 11% and 64% for predicting no change", "least_change_taken_as_resolved": "26%"}, "refractive index": {"bar": "missed, with an error in a change of 4.1% among films, against a bar of 3.5% and 19% for predicting no change", "least_change_taken_as_resolved": "7%"}, "dielectric constant κ": {"bar": "missed, with an error in a change of 37% (45% among films), against a bar of 15% and 90% for predicting no change", "least_change_taken_as_resolved": "57%"}, "Tauc gap": {"bar": "missed, with an error in a change of 23%, against a bar of 9% and 39% for predicting no change", "least_change_taken_as_resolved": "26%"}, "mean bond length": {"bar": "missed, with an error in a change of 2.7% among films, against a bar of 2% and 22% for predicting no change", "least_change_taken_as_resolved": "4%"}, "mean coordination number": {"bar": "missed, with an error in a change of 13% (15% among films), against a bar of 10% and 69% for predicting no change", "least_change_taken_as_resolved": "17%"}}}, "atoms_in_the_cell": {"B": 7, "La": 5, "O": 64, "Si": 20, "Y": 4}, "density_g_per_cm3": 3.242, "youngs_modulus_gpa": 68.15, "mean_coordination": 4.389, "mean_bond_length_angstrom": 1.865, "formation_energy_ev_per_atom": -3.118, "static_dielectric_constant": 7.338, "refractive_index": 1.626, "tauc_gap_ev": 6.306, "bulk_modulus_gpa": 50.044, "shear_modulus_gpa": 26.767, "electronic_dielectric_constant": 2.608, "hse06_gap_between_levels_at_gamma_ev": 6.203, "failures": [], "structure_from_the_learned_potential": {"cubic_cell_side_angstrom": 11.1, "positions_angstrom": {"B": [[2.96, 6.914, 0.24], [7.366, 7.285, 7.748], [9.376, 4.588, 3.317], [0.586, 5.873, 6.417], [8.358, 0.348, 10.135], [8.074, 9.375, 3.792], [7.108, 3.555, 7.425]], "La": [[4.607, 8.807, 3.566], [3.166, 7.82, 7.826], [9.649, 8.726, 9.046], [6.634, 10.509, 6.411], [0.401, 8.985, 5.224]], "O": [[5.019, 9.332, 1.185], [8.835, 0.241, 8.866], [10.727, 4.845, 0.061], [0.703, 0.249, 10.053], [7.669, 1.328, 4.377], [1.802, 6.223, 0.133], [6.405, 7.161, 2.538], [7.409, 8.728, 10.92], [7.091, 1.941, 1.887], [0.985, 2.504, 8.1], [3.287, 7.118, 1.614], [8.892, 3.328, 3.22], [1.121, 0.07, 4.07], [4.597, 7.501, 5.684], [6.361, 2.747, 6.582], [6.366, 3.533, 3.939], [4.419, 10.783, 5.061], [5.78, 3.177, 11.06], [8.994, 10.204, 4.685], [10.31, 2.287, 10.678], [7.975, 9.847, 2.38], [7.238, 1.065, 10.446], [8.107, 4.287, 6.829], [4.554, 10.154, 7.527], [8.661, 8.049, 3.81], [3.112, 10.607, 10.85], [1.647, 2.921, 4.187], [10.382, 5.55, 6.682], [3.4, 10.792, 2.421], [1.372, 4.852, 9.148], [9.701, 4.186, 8.863], [5.001, 0.885, 0.767], [8.576, 5.627, 2.995], [7.513, 8.619, 7.673], [3.359, 3.414, 8.432], [6.847, 3.624, 8.735], [9.96, 1.016, 3.182], [2.45, 9.375, 6.21], [1.132, 7.053, 6.675], [6.221, 6.584, 7.467], [1.827, 9.268, 8.911], [10.959, 9.779, 2.491], [1.312, 4.887, 5.703], [6.364, 5.695, 10.395], [10.635, 9.761, 7.243], [1.035, 9.088, 0.289], [0.808, 1.045, 1.472], [2.034, 5.342, 3.167], [8.225, 3.891, 10.982], [2.559, 0.858, 6.395], [2.315, 7.953, 3.866], [9.828, 1.279, 5.921], [10.955, 6.973, 9.533], [7.0, 6.384, 4.977], [9.653, 8.356, 0.793], [1.814, 2.608, 10.641], [10.671, 4.758, 3.721], [3.774, 7.322, 10.363], [8.499, 6.558, 8.178], [9.01, 10.71, 0.033], [5.028, 4.89, 5.839], [6.764, 9.43, 4.451], [4.232, 2.583, 5.087], [0.535, 7.267, 2.16]], "Si": [[6.306, 1.748, 0.49], [9.189, 0.723, 4.58], [9.195, 5.151, 7.674], [0.199, 0.245, 2.767], [0.615, 5.786, 10.242], [2.034, 6.896, 2.711], [0.634, 1.572, 11.044], [1.093, 4.409, 4.1], [7.633, 6.822, 3.533], [8.384, 9.431, 0.889], [0.013, 8.585, 1.42], [3.465, 10.613, 6.41], [6.764, 4.19, 10.265], [9.723, 3.804, 10.45], [1.946, 3.319, 9.163], [5.698, 6.381, 5.921], [4.143, 10.646, 0.998], [5.546, 3.434, 5.328], [1.739, 10.035, 10.273], [7.488, 2.553, 3.302]], "Y": [[3.008, 1.13, 3.951], [10.728, 0.757, 7.767], [5.802, 7.422, 0.403], [2.552, 3.031, 6.494]]}}, "structure_relaxed_by_dft": {"cubic_cell_side_angstrom": 11.157, "positions_angstrom": {"B": [[2.864, 6.95, 0.186], [7.405, 6.939, 7.92], [9.344, 4.618, 3.126], [0.364, 5.737, 6.238], [8.774, 0.307, 10.269], [8.142, 9.575, 3.817], [6.972, 3.537, 7.534]], "La": [[4.822, 9.009, 3.448], [2.363, 7.929, 8.039], [9.565, 8.735, 9.075], [6.19, 9.88, 6.638], [0.014, 8.986, 5.105]], "O": [[4.834, 9.206, 1.02], [9.27, 0.178, 9.016], [10.478, 5.363, 11.008], [0.67, 0.567, 10.444], [7.969, 1.607, 4.59], [1.593, 6.436, 0.237], [6.528, 7.259, 2.6], [7.564, 8.392, 11.136], [6.988, 1.611, 2.096], [0.867, 2.522, 8.304], [3.396, 6.982, 1.502], [8.522, 3.568, 2.888], [1.355, 11.137, 3.932], [5.21, 7.858, 5.786], [6.055, 2.96, 6.707], [6.129, 3.304, 3.977], [4.102, 10.752, 5.125], [5.936, 2.933, 0.091], [9.165, 10.416, 4.53], [10.49, 2.721, 0.067], [8.037, 9.811, 2.352], [7.976, 1.321, 10.716], [8.102, 4.041, 6.928], [4.084, 9.975, 7.593], [8.697, 8.205, 4.005], [3.175, 10.879, 10.845], [1.664, 2.876, 4.031], [10.372, 5.216, 6.736], [4.05, 0.13, 2.21], [1.313, 4.99, 9.232], [9.728, 3.958, 8.979], [5.682, 0.341, 0.117], [8.884, 5.888, 2.986], [7.407, 8.298, 7.967], [3.191, 3.556, 8.234], [6.813, 3.558, 8.872], [10.226, 1.319, 3.348], [2.038, 9.32, 6.199], [0.765, 6.997, 6.359], [6.374, 6.189, 7.434], [1.452, 9.914, 8.936], [10.929, 10.21, 2.241], [1.141, 4.802, 5.518], [6.008, 5.515, 10.522], [10.434, 9.532, 7.172], [1.211, 9.265, 0.309], [1.082, 1.397, 1.668], [1.877, 5.38, 3.024], [8.183, 4.125, 11.087], [2.2, 0.711, 6.642], [3.032, 7.662, 3.967], [10.269, 1.147, 6.017], [0.253, 7.308, 9.303], [7.205, 6.269, 4.967], [9.926, 8.273, 0.97], [1.937, 2.882, 10.724], [10.648, 4.404, 3.469], [3.556, 7.358, 10.278], [8.584, 6.295, 8.338], [9.112, 10.419, 11.124], [4.936, 5.098, 5.549], [6.856, 9.75, 4.462], [3.996, 2.625, 5.254], [0.914, 7.823, 2.521]], "Si": [[6.667, 1.552, 0.503], [9.416, 0.872, 4.703], [9.208, 4.863, 7.76], [0.323, 0.478, 2.806], [0.566, 6.03, 10.222], [2.305, 6.921, 2.78], [0.753, 1.947, 0.166], [1.027, 4.33, 3.912], [7.778, 6.908, 3.58], [8.54, 9.222, 0.952], [0.193, 8.844, 1.487], [3.09, 10.531, 6.416], [6.683, 4.1, 10.396], [9.693, 4.002, 10.6], [1.904, 3.457, 9.171], [5.866, 6.395, 5.883], [4.413, 10.722, 0.741], [5.317, 3.513, 5.372], [1.693, 10.425, 10.431], [7.411, 2.521, 3.366]], "Y": [[3.147, 1.206, 3.783], [0.029, 0.458, 7.843], [5.742, 7.303, 0.441], [2.163, 2.885, 6.454]]}}, "run_times": ["melt and quench on the learned potential PET-MAD-S 1.6 (with VASP's single points, to correct its pressure), 6 runs (100 to 103 atoms): 6,202 to 6,878 s each on 4 vCPUs (AMD EPYC).", "r²SCAN+rVV10 relaxation in VASP, 6 runs (100 to 103 atoms): 503 to 4,855 s each on 16 vCPUs (AMD EPYC, Intel Xeon).", "r²SCAN response to a field in VASP, 4 runs (100 atoms): 1,839 to 2,749 s each on 16 vCPUs (AMD EPYC, Intel Xeon).", "r²SCAN+rVV10 force constants in VASP, 4 runs (100 atoms): 648 to 889 s each on 16 vCPUs (AMD EPYC, Intel Xeon).", "r²SCAN+rVV10 elastic constants in VASP, 6 runs (100 to 103 atoms): 1,051 to 1,396 s each on 16 vCPUs (AMD EPYC).", "HSE06 levels in VASP, 4 runs (100 atoms): 211 to 278 s each on 16 vCPUs (AMD EPYC).", "r²SCAN optical spectrum in VASP, 4 runs (100 atoms): 696 to 1,538 s each on 16 vCPUs (AMD EPYC).", "r²SCAN response to a field in VASP (again, by damped steps, as the Born charges had missed their sum rule), 2 runs (100 atoms): 1,591 to 5,753 s each on 16 vCPUs (AMD EPYC, Intel Xeon)."]}